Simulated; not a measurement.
{"material": "amorphous TiO₂ on Si", "family": "amorphous insulators on silicon, germanium and other cubic channels", "design": {"channel": "Si", "host": "Ti", "guest": null, "share": 0.4, "nitrogen": 0}, "what": "one periodic stack of amorphous TiO₂ and Si(001), with two interfaces", "formula": "Ti38O92Si88", "method": "A stack is periodic, with two abrupt interfaces on Si(001), and has no native oxide, interlayer, hydrogen or fixed charge. The insulator has just enough extra anions to take the electrons of the faces' cut bonds. The insulator was melted and quenched between the faces by the learned potential PET-MAD, with every mass set to 25 u, under restraints that keep the channel whole, its back bonds free of anions, the anions apart and the film unpolarised. Then r²SCAN relaxed it for up to about eight steps at one k-point, with the channel's inner planes held, and lined up the two sides by the potentials at their atoms. The insulator's edges are medians over 6 cells of the glass alone, which PET-MAD quenched and r²SCAN relaxed. They are from PBE0 with 1/ε∞ of exact exchange, in one snapshot of PET-MAD's zero-point and 300 K vibrations. The channel's edges are HSE06's at r²SCAN's lattice, with the valence edge raised as spin–orbit coupling raises r²SCAN's. The code is our DFT code, but for the channel's lattice and spin–orbit shift and the glass's ε∞, which are VASP's.", "check_against_measurements": {"summary": "This method failed its check, against internal photoemission from one group on 12 channels and photoemission from seven groups on silicon. Between channels, a change in the insulator's conduction edge over the channel's valence edge was 0.68 eV off (root mean square), where 0.5 was allowed and predicting no change gives 0.70. A change of insulator was 0.69 eV off for electrons, against 0.64, and 0.87 for holes, against 0.92. Without silica, both were about twice as far off as predicting no change. Against internal photoemission, the conduction edges of insulators other than silica lay 0.5 eV too low on silicon, on average, and 0.5 eV too high on germanium. Barriers for holes were 0.7 eV too high on average, and Al₂O₃'s and HfO₂'s on silicon 0.9 to 2.3 eV too high. Nine of the alloy channels weren't compared, SiGe among them. The channel's gap, which the barrier for electrons subtracts, is unchecked, as are the density, the permittivity and the bonds.", "properties": {}}, "caveats": ["The potential feels no long-range field, and it sets where the ions near the interface end up, and so the interface's dipole. Melting eight pairs again in r²SCAN moved their mean barriers by up to 0.7 eV, and the standard errors leave that out.", "A stack has a gap if r²SCAN gives it over 0.3 eV at its one k-point. The others are averaged in, and the mean is unsound if they are the majority.", "By our own rule, a cell is partly crystallised if its cations' strongest Bragg peak is over half a perfect crystal's. Glassy ones have 0.15 to 0.4 of it, and some lie between.", "The hybrid's gaps of these glasses can miss those of real films by about 2 eV either way. Silica's is 9.9 eV against a measured 8.9 (Afanas'ev and Stesmans, 2000)."], "against_photoemission": "In this design's mean, the barrier for holes is 1.27 eV above one group's measured value.", "this_stack": {"electron_barrier_ev": null, "hole_barrier_ev": null, "r2scan_gap_at_one_k_point_ev": 0.101}, "mean_of_all_stacks": {"electron_barrier_ev": null, "hole_barrier_ev": null, "percent_with_a_gap": 20.0}, "partly_crystallised": false, "strongest_bragg_peak_of_the_cations": 0.228, "mean_atom_of_the_channel_faces": {"bonds_to_insulator_anions": 2.062, "bonds_to_insulator_cations": 0.0, "bonds_along_the_face": 0.0, "share_with_under_four_bonds": 0.0}, "largest_force_left_ev_angstrom": 0.081, "quench_ps": 13.8, "structure_from_learned_potential": {"lattice_angstrom": [[10.88, 0.0, 0.0], [0.0, 10.88, 0.0], [0.0, 0.0, 29.718]], "sites_fractional": [["Si", 0.9837, 0.0306, 0.4658], ["Si", 0.314, 0.3041, 0.4589], ["Si", 0.011, 0.518, 0.4642], ["Si", 0.2149, 0.7301, 0.4613], ["Si", 0.5254, 0.0162, 0.4595], ["Si", 0.7158, 0.2362, 0.4536], ["Si", 0.504, 0.5134, 0.4432], ["Si", 0.7131, 0.7122, 0.4571], ["Si", 0.1321, 0.3796, 0.4186], ["Si", 0.3799, 0.1291, 0.4149], ["Si", 0.1038, 0.879, 0.4192], ["Si", 0.3619, 0.6399, 0.4094], ["Si", 0.6209, 0.373, 0.4038], ["Si", 0.8691, 0.1346, 0.4111], ["Si", 0.6253, 0.872, 0.4127], ["Si", 0.8714, 0.6186, 0.4141], ["Si", 0.0059, 0.2555, 0.3686], ["Si", 0.2439, 0.9996, 0.3712], ["Si", 0.9951, 0.7499, 0.3684], ["Si", 0.2464, 0.5005, 0.3665], ["Si", 0.495, 0.2439, 0.3632], ["Si", 0.7515, 0.9981, 0.3667], ["Si", 0.4982, 0.7549, 0.3654], ["Si", 0.7538, 0.4992, 0.3646], ["Si", 0.125, 0.125, 0.3203], ["Si", 0.375, 0.375, 0.3203], ["Si", 0.125, 0.625, 0.3203], ["Si", 0.375, 0.875, 0.3203], ["Si", 0.625, 0.125, 0.3203], ["Si", 0.875, 0.375, 0.3203], ["Si", 0.625, 0.625, 0.3203], ["Si", 0.875, 0.875, 0.3203], ["Si", 0.0, 0.0, 0.2746], ["Si", 0.25, 0.25, 0.2746], ["Si", 0.0, 0.5, 0.2746], ["Si", 0.25, 0.75, 0.2746], ["Si", 0.5, 0.0, 0.2746], ["Si", 0.75, 0.25, 0.2746], ["Si", 0.5, 0.5, 0.2746], ["Si", 0.75, 0.75, 0.2746], ["Si", 0.125, 0.375, 0.2288], ["Si", 0.375, 0.125, 0.2288], ["Si", 0.125, 0.875, 0.2288], ["Si", 0.375, 0.625, 0.2288], ["Si", 0.625, 0.375, 0.2288], ["Si", 0.875, 0.125, 0.2288], ["Si", 0.625, 0.875, 0.2288], ["Si", 0.875, 0.625, 0.2288], ["Si", 0.0, 0.25, 0.183], ["Si", 0.25, 0.0, 0.183], ["Si", 0.0, 0.75, 0.183], ["Si", 0.25, 0.5, 0.183], ["Si", 0.5, 0.25, 0.183], ["Si", 0.75, 0.0, 0.183], ["Si", 0.5, 0.75, 0.183], ["Si", 0.75, 0.5, 0.183], ["Si", 0.125, 0.125, 0.1373], ["Si", 0.375, 0.375, 0.1373], ["Si", 0.125, 0.625, 0.1373], ["Si", 0.375, 0.875, 0.1373], ["Si", 0.625, 0.125, 0.1373], ["Si", 0.875, 0.375, 0.1373], ["Si", 0.625, 0.625, 0.1373], ["Si", 0.875, 0.875, 0.1373], ["Si", 0.9946, 0.0053, 0.093], ["Si", 0.2509, 0.2513, 0.0915], ["Si", 0.9979, 0.5011, 0.0903], ["Si", 0.2474, 0.7527, 0.0905], ["Si", 0.4985, 0.0013, 0.0898], ["Si", 0.7458, 0.2539, 0.0899], ["Si", 0.4984, 0.501, 0.0901], ["Si", 0.7508, 0.7471, 0.0903], ["Si", 0.1199, 0.3713, 0.0459], ["Si", 0.3807, 0.135, 0.0437], ["Si", 0.1202, 0.8841, 0.0481], ["Si", 0.3662, 0.6249, 0.0437], ["Si", 0.6302, 0.3843, 0.0432], ["Si", 0.8696, 0.1249, 0.0452], ["Si", 0.6206, 0.8703, 0.0448], ["Si", 0.8768, 0.6235, 0.0422], ["Si", 0.0149, 0.2276, 0.9998], ["Si", 0.2264, 0.0304, 0.0044], ["Si", 0.9791, 0.7834, 0.0006], ["Si", 0.2584, 0.4767, 0.9998], ["Si", 0.4832, 0.2842, 0.9954], ["Si", 0.7626, 0.9793, 0.0007], ["Si", 0.5172, 0.7222, 0.9994], ["Si", 0.742, 0.5338, 0.9848], ["O", 0.4739, 0.7647, 0.9477], ["O", 0.2551, 0.2049, 0.6554], ["O", 0.4364, 0.9687, 0.7635], ["O", 0.9002, 0.9076, 0.5874], ["O", 0.5153, 0.5225, 0.9086], ["O", 0.8922, 0.0311, 0.5101], ["Ti", 0.5925, 0.6069, 0.5923], ["O", 0.3188, 0.2986, 0.8131], ["O", 0.0122, 0.2842, 0.6633], ["O", 0.6169, 0.6159, 0.9882], ["Ti", 0.9536, 0.6029, 0.6322], ["O", 0.7941, 0.3482, 0.6935], ["O", 0.4941, 0.7015, 0.5487], ["O", 0.6063, 0.6065, 0.4665], ["O", 0.9504, 0.2846, 0.9546], ["O", 0.8192, 0.6171, 0.9457], ["O", 0.1158, 0.6233, 0.4755], ["O", 0.8961, 0.1764, 0.7552], ["O", 0.584, 0.9064, 0.6748], ["Ti", 0.6125, 0.0403, 0.6386], ["O", 0.7974, 0.2434, 0.575], ["O", 0.8595, 0.6818, 0.8108], ["O", 0.3012, 0.2502, 0.5096], ["O", 0.9288, 0.1107, 0.62], ["Ti", 0.8628, 0.3392, 0.906], ["O", 0.2984, 0.9631, 0.9627], ["O", 0.0568, 0.6261, 0.746], ["Ti", 0.651, 0.0763, 0.899], ["O", 0.6952, 0.7271, 0.877], ["Ti", 0.9981, 0.7432, 0.7839], ["O", 0.4152, 0.2152, 0.7334], ["Ti", 0.1462, 0.4492, 0.8969], ["O", 0.2385, 0.797, 0.8959], ["O", 0.739, 0.9843, 0.8626], ["Ti", 0.8489, 0.621, 0.8872], ["O", 0.1684, 0.2858, 0.893], ["O", 0.4929, 0.9875, 0.8938], ["O", 0.6437, 0.2942, 0.7655], ["O", 0.1364, 0.005, 0.6357], ["O", 0.9049, 0.9064, 0.7909], ["Ti", 0.8142, 0.4065, 0.5448], ["O", 0.9355, 0.9857, 0.6999], ["O", 0.869, 0.8802, 0.9869], ["O", 0.2754, 0.7817, 0.5075], ["O", 0.382, 0.8511, 0.609], ["O", 0.7147, 0.1583, 0.6637], ["Ti", 0.7234, 0.5023, 0.6909], ["O", 0.2781, 0.6728, 0.691], ["Ti", 0.6892, 0.4424, 0.8044], ["Ti", 0.8203, 0.7723, 0.5623], ["Ti", 0.2666, 0.2431, 0.7146], ["O", 0.1073, 0.2255, 0.5713], ["O", 0.843, 0.6092, 0.678], ["Ti", 0.9931, 0.0187, 0.7555], ["O", 0.6545, 0.5356, 0.7486], ["O", 0.5639, 0.3573, 0.8406], ["Ti", 0.544, 0.6651, 0.8781], ["O", 0.3182, 0.9175, 0.6866], ["Ti", 0.8553, 0.2817, 0.6377], ["O", 0.7218, 0.2344, 0.8937], ["Ti", 0.3187, 0.9996, 0.6261], ["Ti", 0.987, 0.9255, 0.6441], ["Ti", 0.2006, 0.1377, 0.5325], ["Ti", 0.5777, 0.9084, 0.7396], ["O", 0.2237, 0.4114, 0.7275], ["O", 0.3685, 0.3793, 0.9901], ["O", 0.0106, 0.767, 0.6495], ["Ti", 0.2593, 0.9473, 0.7429], ["O", 0.4609, 0.6386, 0.6331], ["Ti", 0.1628, 0.5626, 0.7042], ["O", 0.4123, 0.416, 0.47], ["Ti", 0.4027, 0.8333, 0.5427], ["Ti", 0.4109, 0.7544, 0.6684], ["Ti", 0.1322, 0.1316, 0.8659], ["O", 0.0922, 0.5284, 0.6514], ["Ti", 0.8326, 0.0735, 0.5671], ["O", 0.4345, 0.4439, 0.7657], ["O", 0.1833, 0.098, 0.736], ["O", 0.6252, 0.1252, 0.4721], ["O", 0.8794, 0.4334, 0.609], ["O", 0.2803, 0.8776, 0.8041], ["O", 0.1113, 0.0939, 0.4834], ["O", 0.9429, 0.2561, 0.8621], ["O", 0.7001, 0.7291, 0.6012], ["O", 0.9458, 0.4689, 0.5097], ["O", 0.5224, 0.2608, 0.9421], ["O", 0.9775, 0.4913, 0.8928], ["Ti", 0.4904, 0.5995, 0.766], ["O", 0.0559, 0.7634, 0.9542], ["O", 0.1037, 0.8769, 0.7496], ["O", 0.2825, 0.0192, 0.5634], ["O", 0.9302, 0.6575, 0.5731], ["O", 0.5096, 0.1228, 0.8225], ["O", 0.6315, 0.4978, 0.6429], ["O", 0.0661, 0.1235, 0.8094], ["O", 0.4331, 0.7862, 0.8574], ["O", 0.6829, 0.5031, 0.5531], ["O", 0.0975, 0.3887, 0.8007], ["O", 0.4581, 0.0914, 0.629], ["Ti", 0.9685, 0.2874, 0.802], ["O", 0.5003, 0.735, 0.7251], ["Ti", 0.4159, 0.9868, 0.8324], ["O", 0.5621, 0.5949, 0.8218], ["Ti", 0.3758, 0.8783, 0.92], ["O", 0.6526, 0.8379, 0.79], ["O", 0.2409, 0.5323, 0.8545], ["O", 0.6837, 0.0121, 0.5831], ["O", 0.6989, 0.0329, 0.955], ["O", 0.769, 0.7663, 0.5037], ["Ti", 0.7398, 0.1952, 0.7286], ["Ti", 0.2618, 0.4462, 0.7969], ["Ti", 0.5994, 0.3778, 0.9038], ["O", 0.8445, 0.4, 0.7927], ["O", 0.9076, 0.7872, 0.8835], ["O", 0.3184, 0.6309, 0.7854], ["O", 0.673, 0.0486, 0.7418], ["O", 0.7495, 0.4746, 0.8686], ["O", 0.7643, 0.3174, 0.4945], ["O", 0.0951, 0.7446, 0.8347], ["Ti", 0.0983, 0.1805, 0.6295], ["O", 0.197, 0.5083, 0.951], ["O", 0.1229, 0.1281, 0.9851], ["Ti", 0.2689, 0.7309, 0.8334], ["O", 0.0628, 0.0009, 0.896], ["Ti", 0.7753, 0.839, 0.8303], ["Ti", 0.4783, 0.2669, 0.7921], ["Ti", 0.0631, 0.8347, 0.8982], ["O", 0.4803, 0.9443, 0.5045], ["O", 0.2845, 0.0587, 0.8583], ["O", 0.7276, 0.4112, 0.951]]}, "structure_after_r2scan": {"lattice_angstrom": [[10.88, 0.0, 0.0], [0.0, 10.88, 0.0], [0.0, 0.0, 29.718]], "sites_fractional": [["Si", 0.9859, 0.0237, 0.4663], ["Si", 0.315, 0.306, 0.4572], ["Si", 0.0192, 0.5152, 0.4629], ["Si", 0.2203, 0.7271, 0.4616], ["Si", 0.5287, 0.0145, 0.4603], ["Si", 0.7177, 0.2343, 0.4539], ["Si", 0.507, 0.5126, 0.4425], ["Si", 0.7176, 0.7075, 0.457], ["Si", 0.1365, 0.3796, 0.4169], ["Si", 0.3813, 0.1274, 0.4161], ["Si", 0.1068, 0.876, 0.4202], ["Si", 0.3647, 0.6399, 0.4092], ["Si", 0.6241, 0.3718, 0.4042], ["Si", 0.8734, 0.134, 0.4125], ["Si", 0.6291, 0.8708, 0.4138], ["Si", 0.8751, 0.6155, 0.4142], ["Si", 0.0067, 0.2554, 0.3682], ["Si", 0.2444, 0.9999, 0.3714], ["Si", 0.9964, 0.7492, 0.3685], ["Si", 0.249, 0.5024, 0.3657], ["Si", 0.4959, 0.2438, 0.3638], ["Si", 0.7531, 0.9991, 0.3672], ["Si", 0.5002, 0.7564, 0.3656], ["Si", 0.7549, 0.4989, 0.3644], ["Si", 0.125, 0.125, 0.3203], ["Si", 0.375, 0.375, 0.3203], ["Si", 0.125, 0.625, 0.3203], ["Si", 0.375, 0.875, 0.3203], ["Si", 0.625, 0.125, 0.3203], ["Si", 0.875, 0.375, 0.3203], ["Si", 0.625, 0.625, 0.3203], ["Si", 0.875, 0.875, 0.3203], ["Si", 0.0, 0.0, 0.2746], ["Si", 0.25, 0.25, 0.2746], ["Si", 0.0, 0.5, 0.2746], ["Si", 0.25, 0.75, 0.2746], ["Si", 0.5, 0.0, 0.2746], ["Si", 0.75, 0.25, 0.2746], ["Si", 0.5, 0.5, 0.2746], ["Si", 0.75, 0.75, 0.2746], ["Si", 0.125, 0.375, 0.2288], ["Si", 0.375, 0.125, 0.2288], ["Si", 0.125, 0.875, 0.2288], ["Si", 0.375, 0.625, 0.2288], ["Si", 0.625, 0.375, 0.2288], ["Si", 0.875, 0.125, 0.2288], ["Si", 0.625, 0.875, 0.2288], ["Si", 0.875, 0.625, 0.2288], ["Si", 0.0, 0.25, 0.183], ["Si", 0.25, 0.0, 0.183], ["Si", 0.0, 0.75, 0.183], ["Si", 0.25, 0.5, 0.183], ["Si", 0.5, 0.25, 0.183], ["Si", 0.75, 0.0, 0.183], ["Si", 0.5, 0.75, 0.183], ["Si", 0.75, 0.5, 0.183], ["Si", 0.125, 0.125, 0.1373], ["Si", 0.375, 0.375, 0.1373], ["Si", 0.125, 0.625, 0.1373], ["Si", 0.375, 0.875, 0.1373], ["Si", 0.625, 0.125, 0.1373], ["Si", 0.875, 0.375, 0.1373], ["Si", 0.625, 0.625, 0.1373], ["Si", 0.875, 0.875, 0.1373], ["Si", 0.997, 0.003, 0.0929], ["Si", 0.2529, 0.2487, 0.0917], ["Si", 0.9996, 0.4998, 0.0907], ["Si", 0.2495, 0.7509, 0.091], ["Si", 0.5007, 0.9987, 0.0901], ["Si", 0.7475, 0.2521, 0.0901], ["Si", 0.5004, 0.4988, 0.0902], ["Si", 0.7534, 0.7447, 0.0903], ["Si", 0.1217, 0.3691, 0.0465], ["Si", 0.3827, 0.1307, 0.0439], ["Si", 0.1239, 0.8811, 0.0482], ["Si", 0.3682, 0.623, 0.0439], ["Si", 0.633, 0.3821, 0.0426], ["Si", 0.8711, 0.1228, 0.0452], ["Si", 0.6231, 0.868, 0.0448], ["Si", 0.8802, 0.621, 0.0417], ["Si", 0.0204, 0.2223, 0.0011], ["Si", 0.2301, 0.0257, 0.0048], ["Si", 0.9828, 0.7807, 0.0017], ["Si", 0.2617, 0.4731, 0.001], ["Si", 0.4836, 0.2808, 0.9976], ["Si", 0.7674, 0.9745, 0.0013], ["Si", 0.5227, 0.7161, 0.0007], ["Si", 0.7425, 0.5212, 0.9889], ["O", 0.4789, 0.7581, 0.9485], ["O", 0.2681, 0.1847, 0.6556], ["O", 0.4428, 0.9586, 0.7643], ["O", 0.9169, 0.8946, 0.5856], ["O", 0.5232, 0.5127, 0.9082], ["O", 0.8898, 0.0203, 0.51], ["Ti", 0.611, 0.5997, 0.5925], ["O", 0.3304, 0.2897, 0.8176], ["O", 0.0269, 0.2648, 0.6661], ["O", 0.6209, 0.6111, 0.9874], ["Ti", 0.966, 0.5881, 0.6324], ["O", 0.8128, 0.3422, 0.6962], ["O", 0.5139, 0.6955, 0.5492], ["O", 0.6091, 0.6039, 0.4671], ["O", 0.9567, 0.2791, 0.9551], ["O", 0.8212, 0.6051, 0.9465], ["O", 0.1209, 0.6213, 0.4769], ["O", 0.8965, 0.1572, 0.756], ["O", 0.5795, 0.8715, 0.6731], ["Ti", 0.6298, 0.0265, 0.6497], ["O", 0.8181, 0.2338, 0.575], ["O", 0.8657, 0.6744, 0.8079], ["O", 0.2922, 0.264, 0.5094], ["O", 0.9414, 0.0963, 0.6203], ["Ti", 0.8702, 0.3309, 0.9067], ["O", 0.3014, 0.9576, 0.9623], ["O", 0.0722, 0.6125, 0.747], ["Ti", 0.6598, 0.0653, 0.8985], ["O", 0.7029, 0.7191, 0.8759], ["Ti", 0.0081, 0.7311, 0.783], ["O", 0.4131, 0.2006, 0.7359], ["Ti", 0.1517, 0.4369, 0.8989], ["O", 0.2444, 0.7862, 0.8962], ["O", 0.7506, 0.9734, 0.8627], ["Ti", 0.8554, 0.6114, 0.8898], ["O", 0.1767, 0.274, 0.8951], ["O", 0.5001, 0.9785, 0.894], ["O", 0.6478, 0.28, 0.7632], ["O", 0.1466, 0.989, 0.6362], ["O", 0.917, 0.8968, 0.7916], ["Ti", 0.8293, 0.3964, 0.5441], ["O", 0.9406, 0.969, 0.6995], ["O", 0.874, 0.8771, 0.9863], ["O", 0.2866, 0.7759, 0.508], ["O", 0.3869, 0.8491, 0.6068], ["O", 0.7341, 0.1668, 0.661], ["Ti", 0.7382, 0.4945, 0.6925], ["O", 0.2911, 0.6647, 0.6906], ["Ti", 0.6973, 0.4327, 0.8058], ["Ti", 0.8389, 0.7566, 0.5616], ["Ti", 0.2687, 0.2306, 0.7145], ["O", 0.1067, 0.2266, 0.5734], ["O", 0.8589, 0.5999, 0.68], ["Ti", 0.0025, 0.0059, 0.7542], ["O", 0.6622, 0.5234, 0.7494], ["O", 0.5776, 0.346, 0.8403], ["Ti", 0.5524, 0.6562, 0.8789], ["O", 0.3283, 0.9118, 0.6871], ["Ti", 0.8713, 0.2715, 0.638], ["O", 0.728, 0.2247, 0.894], ["Ti", 0.333, 0.0012, 0.6271], ["Ti", 0.9978, 0.911, 0.6436], ["Ti", 0.2025, 0.1466, 0.5331], ["Ti", 0.5791, 0.892, 0.7384], ["O", 0.2355, 0.4005, 0.7273], ["O", 0.3713, 0.3772, 0.9893], ["O", 0.0229, 0.7534, 0.6492], ["Ti", 0.2673, 0.9366, 0.7427], ["O", 0.4771, 0.635, 0.633], ["Ti", 0.1779, 0.5532, 0.704], ["O", 0.4151, 0.4154, 0.4691], ["Ti", 0.4175, 0.8224, 0.5425], ["Ti", 0.4256, 0.751, 0.6671], ["Ti", 0.1369, 0.1228, 0.8666], ["O", 0.1055, 0.5156, 0.6518], ["Ti", 0.8406, 0.0605, 0.5688], ["O", 0.4418, 0.4298, 0.7672], ["O", 0.1841, 0.0855, 0.736], ["O", 0.6265, 0.1247, 0.4731], ["O", 0.8932, 0.4245, 0.6107], ["O", 0.2873, 0.8646, 0.8043], ["O", 0.1105, 0.0876, 0.4874], ["O", 0.9538, 0.2425, 0.8632], ["O", 0.7222, 0.7184, 0.6027], ["O", 0.9571, 0.4582, 0.5084], ["O", 0.5262, 0.2563, 0.9442], ["O", 0.9836, 0.4793, 0.8939], ["Ti", 0.4969, 0.5871, 0.7668], ["O", 0.0583, 0.7556, 0.9547], ["O", 0.113, 0.8637, 0.7491], ["O", 0.2932, 0.0447, 0.5687], ["O", 0.9487, 0.6415, 0.5729], ["O", 0.5196, 0.1115, 0.8225], ["O", 0.647, 0.4928, 0.6444], ["O", 0.071, 0.1087, 0.81], ["O", 0.4406, 0.7764, 0.8582], ["O", 0.7013, 0.4988, 0.5545], ["O", 0.1066, 0.3666, 0.799], ["O", 0.4808, 0.0802, 0.6368], ["Ti", 0.9752, 0.269, 0.8027], ["O", 0.5028, 0.7247, 0.7281], ["Ti", 0.423, 0.9774, 0.8329], ["O", 0.5699, 0.5861, 0.8221], ["Ti", 0.3813, 0.8706, 0.9207], ["O", 0.6667, 0.8403, 0.7876], ["O", 0.2422, 0.5173, 0.8551], ["O", 0.6996, 0.0022, 0.5932], ["O", 0.7032, 0.026, 0.9549], ["O", 0.7771, 0.7554, 0.5045], ["Ti", 0.7481, 0.1916, 0.7259], ["Ti", 0.2692, 0.4325, 0.7979], ["Ti", 0.607, 0.3661, 0.9063], ["O", 0.8497, 0.3811, 0.7944], ["O", 0.9157, 0.7764, 0.8821], ["O", 0.3263, 0.6164, 0.787], ["O", 0.6625, 0.0392, 0.7223], ["O", 0.7584, 0.4682, 0.8688], ["O", 0.765, 0.3125, 0.4964], ["O", 0.1024, 0.7321, 0.8343], ["Ti", 0.1085, 0.1641, 0.6293], ["O", 0.1999, 0.504, 0.9518], ["O", 0.1271, 0.1232, 0.9851], ["Ti", 0.2759, 0.7205, 0.8341], ["O", 0.0709, 0.9908, 0.8966], ["Ti", 0.7883, 0.83, 0.8297], ["Ti", 0.4853, 0.2569, 0.7928], ["Ti", 0.0701, 0.8245, 0.8992], ["O", 0.4873, 0.9432, 0.5066], ["O", 0.2908, 0.0507, 0.857], ["O", 0.7327, 0.4015, 0.9509]]}, "definitions": "The barrier for holes is the channel's valence edge less the insulator's, and that for electrons is the insulator's conduction edge less the channel's. By our own rule, the glass's valence edge passes over one filled level for every 20 anions, which in oxides usually puts it 0.2 to 0.7 eV under the highest, and with nitrogen can put it further. Its conduction edge passes over up to as many empty levels that are spread over fewer than ten atoms.", "notes_on_the_results": {"why_null": "Most of this design's stacks have no gap, so charge can cross their interfaces and pin the line-up. The mean barriers are left null, as are those of each stack with no gap."}, "run_times": ["r²SCAN and HSE06 on the channel's crystal in our DFT code (8 atoms): 26 s on 16 vCPUs (Intel Xeon).", "melt, quench and vibrations of the glass with PET-MAD, 6 runs (105 atoms): 1,273 to 3,228 s each on 4 vCPUs (AMD EPYC, Intel Xeon).", "r²SCAN relaxation of the glass in our DFT code, 6 runs (105 atoms): 143 to 1,404 s each on 16 vCPUs (AMD EPYC, Intel Xeon).", "levels of the glass in our DFT code, once with HSE06 and twice with dielectric-dependent PBE0, 6 runs (105 atoms): 282 to 732 s each on 16 vCPUs (AMD EPYC).", "melt and quench of the insulator on the channel with PET-MAD, 10 runs (218 atoms): 821 to 1,758 s each on 16 vCPUs (AMD EPYC, Intel Xeon).", "r²SCAN relaxation of the stack in our DFT code, 10 runs (218 atoms): 138 to 265 s each on 16 vCPUs (AMD EPYC)."]}